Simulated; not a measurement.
{"formula": "C30H28S2", "space_group": "P-1", "property": "electric field gradients and quadrupole couplings", "method": {"name": "r²SCAN+rVV10", "program": "dft", "known_error": "In our tests on 74 crystals, 83 quadrupole couplings of various elements lay typically 10% from the measured ones, and within 25% four times in five, though small ones can be far off."}, "notes": ["The gradients are for atoms at rest. Vzz is the tensor's principal value of largest size. A coupling is the size of eQVzz/h, for the isotope's tabulated quadrupole moment Q (Stone, IAEA, INDC(NDS)-0833, 2021). A site's number counts its element's sites in the structure's order.", "Our tests had no ²H. Where water or a CH₃, NH₃ or NH₄ group turns, a measured coupling is an average, and can be far smaller.", "The remaining notes are on the crystal's structure and ground state.", "In a crystal of molecules, the gap in r²SCAN+rVV10 was typically 35 to 45% narrower than by G₀W₀ in our tests."], "caution": "Some of these results are doubtful; see the notes after them.", "structure": {"cell": {"a": 6.061, "b": 7.58, "c": 12.844, "alpha": 101.76, "beta": 95.16, "gamma": 96.43}, "sites": [["C", "2i", 0.0053, 0.0703, 0.1565], ["C", "2i", 0.0298, 0.6453, 0.724], ["C", "2i", 0.0646, 0.5327, 0.3299], ["C", "2i", 0.092, 0.2475, 0.2063], ["C", "2i", 0.1055, 0.3148, 0.9148], ["C", "2i", 0.1495, 0.6859, 0.3729], ["C", "2i", 0.1618, 0.0208, 0.4136], ["C", "2i", 0.2041, 0.0087, 0.826], ["C", "2i", 0.244, 0.7207, 0.7089], ["C", "2i", 0.2525, 0.8635, 0.4201], ["C", "2i", 0.2935, 0.207, 0.8767], ["C", "2i", 0.3282, 0.8984, 0.7592], ["C", "2i", 0.4089, 0.2978, 0.7959], ["C", "2i", 0.4654, 0.2151, 0.9735], ["C", "2i", 0.4675, 0.9076, 0.4812], ["H", "2i", 0.028, 0.695, 0.1501], ["H", "2i", 0.0006, 0.0301, 0.3734], ["H", "2i", 0.0337, 0.2696, 0.9814], ["H", "2i", 0.1061, 0.991, 0.1045], ["H", "2i", 0.1718, 0.4582, 0.943], ["H", "2i", 0.2569, 0.304, 0.1931], ["H", "2i", 0.2954, 0.2895, 0.7235], ["H", "2i", 0.3418, 0.6396, 0.656], ["H", "2i", 0.3924, 0.1506, 0.0333], ["H", "2i", 0.3916, 0.8526, 0.0503], ["H", "2i", 0.4636, 0.4415, 0.8315], ["H", "2i", 0.4926, 0.9524, 0.7436], ["H", "2i", 0.4432, 0.7631, 0.2271], ["H", "2i", 0.4726, 0.6434, -0.0113], ["S", "2i", 0.3309, 0.2159, 0.4796]], "relaxed_in": "r²SCAN+rVV10", "starting_structure": "a measured one from the Crystallography Open Database"}, "values": {"sites": {"C1": {"Vzz_1e21_V_per_m2": 2.74, "asymmetry": 0.13}, "C2": {"Vzz_1e21_V_per_m2": -1.94, "asymmetry": 0.97}, "C3": {"Vzz_1e21_V_per_m2": -2.19, "asymmetry": 0.23}, "C4": {"Vzz_1e21_V_per_m2": 2.85, "asymmetry": 0.21}, "C5": {"Vzz_1e21_V_per_m2": 0.59, "asymmetry": 0.17}, "C6": {"Vzz_1e21_V_per_m2": -1.89, "asymmetry": 0.11}, "C7": {"Vzz_1e21_V_per_m2": -2.14, "asymmetry": 0.3}, "C8": {"Vzz_1e21_V_per_m2": 3.14, "asymmetry": 0.16}, "C9": {"Vzz_1e21_V_per_m2": 2.93, "asymmetry": 0.18}, "C10": {"Vzz_1e21_V_per_m2": -0.83, "asymmetry": 0.64}, "C11": {"Vzz_1e21_V_per_m2": 0.44, "asymmetry": 0.73}, "C12": {"Vzz_1e21_V_per_m2": 2.81, "asymmetry": 0.08}, "C13": {"Vzz_1e21_V_per_m2": 0.71, "asymmetry": 0.26}, "C14": {"Vzz_1e21_V_per_m2": 0.55, "asymmetry": 0.23}, "C15": {"Vzz_1e21_V_per_m2": -1.59, "asymmetry": 0.59}, "H1": {"Vzz_1e21_V_per_m2": 2.77, "asymmetry": 0.02, "isotope": "2H", "quadrupole_coupling_size_MHz": 0.191, "highest_NQR_line_MHz": 0.145}, "H2": {"Vzz_1e21_V_per_m2": 2.91, "asymmetry": 0.09, "isotope": "2H", "quadrupole_coupling_size_MHz": 0.201, "highest_NQR_line_MHz": 0.155}, "H3": {"Vzz_1e21_V_per_m2": 2.78, "asymmetry": 0.02, "isotope": "2H", "quadrupole_coupling_size_MHz": 0.192, "highest_NQR_line_MHz": 0.145}, "H4": {"Vzz_1e21_V_per_m2": 2.92, "asymmetry": 0.07, "isotope": "2H", "quadrupole_coupling_size_MHz": 0.201, "highest_NQR_line_MHz": 0.155}, "H5": {"Vzz_1e21_V_per_m2": 2.82, "asymmetry": 0.04, "isotope": "2H", "quadrupole_coupling_size_MHz": 0.195, "highest_NQR_line_MHz": 0.148}, "H6": {"Vzz_1e21_V_per_m2": 2.87, "asymmetry": 0.07, "isotope": "2H", "quadrupole_coupling_size_MHz": 0.199, "highest_NQR_line_MHz": 0.152}, "H7": {"Vzz_1e21_V_per_m2": 2.76, "asymmetry": 0.03, "isotope": "2H", "quadrupole_coupling_size_MHz": 0.191, "highest_NQR_line_MHz": 0.145}, "H8": {"Vzz_1e21_V_per_m2": 2.86, "asymmetry": 0.06, "isotope": "2H", "quadrupole_coupling_size_MHz": 0.198, "highest_NQR_line_MHz": 0.151}, "H9": {"Vzz_1e21_V_per_m2": 2.85, "asymmetry": 0.02, "isotope": "2H", "quadrupole_coupling_size_MHz": 0.197, "highest_NQR_line_MHz": 0.148}, "H10": {"Vzz_1e21_V_per_m2": 2.85, "asymmetry": 0.02, "isotope": "2H", "quadrupole_coupling_size_MHz": 0.197, "highest_NQR_line_MHz": 0.149}, "H11": {"Vzz_1e21_V_per_m2": 2.81, "asymmetry": 0.04, "isotope": "2H", "quadrupole_coupling_size_MHz": 0.194, "highest_NQR_line_MHz": 0.148}, "H12": {"Vzz_1e21_V_per_m2": 2.85, "asymmetry": 0.07, "isotope": "2H", "quadrupole_coupling_size_MHz": 0.197, "highest_NQR_line_MHz": 0.151}, "H13": {"Vzz_1e21_V_per_m2": 2.82, "asymmetry": 0.03, "isotope": "2H", "quadrupole_coupling_size_MHz": 0.195, "highest_NQR_line_MHz": 0.148}, "H14": {"Vzz_1e21_V_per_m2": 2.82, "asymmetry": 0.02, "isotope": "2H", "quadrupole_coupling_size_MHz": 0.195, "highest_NQR_line_MHz": 0.148}, "S": {"Vzz_1e21_V_per_m2": 17.3, "asymmetry": 0.68, "Vzz_axis": "at 42° to its shortest bond (to C)", "isotope": "33S", "quadrupole_coupling_size_MHz": 29.1, "highest_NQR_line_MHz": 15.6}}}, "ground_state": {"method": "r²SCAN+rVV10", "program": "dft", "energy_above_hull_meV_per_atom": 185, "magnetic_order": "none"}, "notes_on_the_results": {"notes": ["By Löwdin's projections, S's p orbital along the axis of Vzz holds 0.95 electrons, and the two across it 1.50 each on average. These counts move charge from anions to cations, so they compare only between sites with like neighbours, and to about 0.03 electron. In our tests such counts followed large changes of a gradient, but not always those of about 10%.", "Where the asymmetry is near 1, Vzz's sign and axis say little.", "The remaining notes are on the crystal's structure and ground state.", "Its volume ends 5% smaller than in the measured structure from which it began. The calculation leaves out thermal and zero-point expansion."]}, "run_times": {"this_property": ["r²SCAN+rVV10 single point with electric field gradients (60 atoms, 72 k-points): 19 s on 16 vCPUs (AMD EPYC).", "r²SCAN+rVV10 single point (60 atoms, 72 k-points): 36 s on 16 vCPUs (AMD EPYC).", "Together these used 15 vCPU-minutes."]}}